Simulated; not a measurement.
{"step": "Si2Cl6* → 2 SiCl3*", "covered_by": "CO*, 8 in the cell, or 6.9 a nm²", "face": "NiSi(111)", "about": "Part of a network of reactions for the thermal atomic layer deposition of NiSi on itself. The slab was cut from the crystal at rev-vdW-DF2's lattice (a = 5.156, b = 3.364, c = 5.600 Å), and is 8.2 Å thick, with its lowest 57% of atoms held and Ni and Si outermost. In rev-vdW-DF2 it had the lowest surface energy, by only 1 to 3%, of 39 endings of 9 low-index faces that aren't polar, each in its smallest cell, at chemical potentials midway between those of the film's equilibria with its two neighbouring solids. In rev-vdW-DF2's tests of this slab with Cl, CO and an adatom, a finer k-mesh than the energies' moved an energy of adsorption by up to 0.01 eV (0.8%), a wider cell (where the site was the same) by 0.009 eV (0.7%), and more held layers by 0.03 eV (2.3%), where the percentages are of those energies' mean size.", "method": "Plane-wave PAW DFT in our DFT code. rev-vdW-DF2 made the structures and vibrations, from starts that learned potentials proposed, and r²SCAN+rVV10, optB88-vdW and RPBE are single points on those structures. optB88-vdW is close kin to rev-vdW-DF2, so their agreement shows little. RPBE has no dispersion, so it binds large fragments too weakly, to the slab and to each other. A star marks what is adsorbed. Energies are electronic, with no zero-point energy unless they say so. PET-MAD ran with D3 dispersion. The slab is Ni42Si48, with its lowest 51 atoms held, in a cell of 1.16 nm² by 27.5 Å, with a dipole correction. Its k-mesh is 2×2 shifted for structures and 3×3 shifted for energies, which are extrapolated from a Gaussian smearing of 0.2 eV. Each energy had a search for lower electronic states. rev-vdW-DF2's also tested for a magnet, and the other methods have spin only where it found one. In a bond or a structure the slab's atoms are marked (s) and the layer's (l), and z is from the slab's highest atom under the layer alone. Atoms count as bonded within 1.22 times the sum of their covalent radii plus 0.1 Å, and hollows of different stacking aren't told apart. Wavenumbers are with the slab held still, so by the reduced mass the stretch of a bond to one of its atoms is too low, by up to about half where that atom is much the lighter. The layer is held still too, so the stretch of a heavy atom's bond to one of its light atoms can be several times too low. The layer's copies are spectators, and whatever the equation names is added to them. Every structure has that same count, which stay whole on the slab but are arranged anew, and its energy is taken against the layer alone, as its own search arranged it, which needn't be the lowest way. What is added can squeeze the spectators into the rest of a small cell, which can cost more than on a wide face at this coverage. Only a metal atom that is added, bare or in a complex, may bond to spectators, and not if one of its ligands is their like. Any other bond to one counts as another species, and so as another step. Whether such a layer would form, or last at a process's temperature, isn't tested here. Each reactant and product is at its lowest found, in a cell of its own with the whole layer. But Si2Cl6* was sought by landing the free molecule, so a lower form may lie behind a barrier. A path may pass through such a form, and the values still count from the given one.", "the_layer_alone_in_rev-vdW-DF2": {"copies_by_their_bonds": {"C to 1 Ni": 4, "C to 2 Si": 2, "C to 1 Ni and 3 Si; O to 1 Si": 2}, "it_rebuilds_the_face": "It moves atoms of the slab by up to about 0.9 Å."}, "search": "The learned potential PET-MAD began 36 scans and 80 guesses with the bonds half made, and refined the lowest. DFT tried 1 of its lowest paths, and a lower one may exist. Moves between sites, of the spectators too, are taken to be faster than the step.", "known_errors": ["Against 15 barriers of small molecules on Ru, Rh, Ir and NiAl, derived from measurements (three are those of functionals that match molecular beams, one of them RPBE), the mean absolute error was 0.41 eV (46% of the mean size) in rev-vdW-DF2, 0.50 (55%) in r²SCAN+rVV10, 0.35 (39%) in optB88-vdW and 0.16 (18%) in RPBE. On average rev-vdW-DF2 put the 7 from the gas 0.56 eV (77%) too low, the 5 splittings on the surface 0.29 eV (31%) too low and the 3 recombinations 0.28 eV (22%) too high. In rev-vdW-DF2, 29 differences between them of over 0.2 eV (0.87 on average) were 58% off, and 86% had the right sign. So rev-vdW-DF2 missed our pass mark (0.2 eV and 25%, with differences under 50% off and 85% right in sign). RPBE met it. Trends between faces are barely tested. No measured case had a halogen, a precursor or a large ligand, or was on Mo or a silicide.", "That check is of clean faces. Among spectators only two values were checked, water's binding among O on Ru and CO's barrier to burning among O on Rh (with 0.44 of a layer, against the measured 0.5), and the mean absolute error was 0.18 eV (20% of the mean size) in rev-vdW-DF2, 0.33 (37%) in r²SCAN+rVV10, 0.18 (21%) in optB88-vdW and 0.27 (30%) in RPBE. These are too few for a pass.", "A lower arrangement may exist. A fragment that is no step's reactant has seldom had such a start.", "Of 161 random states and tops on covered faces, a search twice as long from another seed found one lower by over 0.1 eV for 29 (18%), by 1.12 eV at most, and only a higher one for 25. It found one for 1 of the 2 that had none.", "In 14 random cases with no spin in the narrower cells, VASP's r²SCAN+rVV10 gave the saddles' heights over their two ends within 0.008 eV of this program's on average (1.0% of their mean size), and 0.04 eV at worst."], "outcome": "On the lowest proposed path DFT couldn't converge this step's saddle, so the barrier is only an estimate, which may be too high or too low. The top is no stationary point: DFT relaxed it with its reacting coordinates held where PET-MAD's path was highest, and with springs on any other bond within the adsorbate that was about to part. Its distances from the slab were held too, as a first relaxation slid away from that point or was otherwise unsound. ", "in_rev-vdW-DF2": {"apart": {"Si2Cl6*": "it lies clear of the slab"}, "at_the_top": {"bonds_to_the_slab_Å": {"Si2–Si(s)": [2.6], "Cl4–Si(s)": [2.41]}, "own_bonds_Å": {"Cl1–Si2": 2.08, "Si2–Cl3": 2.06, "Si2–Cl4": 2.26, "Si5–Cl6": 2.09, "Si5–Cl7": 2.08, "Si5–Cl8": 2.12}, "bader_charge_e": -0.48, "bader_charges_e": {"Cl1": -0.69, "Si2": 1.71, "Cl3": -0.7, "Cl4": -0.68, "Si5": 1.98, "Cl6": -0.69, "Cl7": -0.69, "Cl8": -0.71}, "work_function_eV": {"the_layer_alone": 5.55, "with_it": 5.73}, "moment_of_the_cell_μB": 0.7, "wavenumbers_cm-1": "55i 32 52 58 59 70 79 89 97 106 116 133 162 167 181 206 211 244 303 368 467 496 513 520", "to_the_nearest_spectators_Å": ["Si5–O(l) 2.68", "Cl3–O(l) 2.97", "Cl8–O(l) 3.01"], "structure_Å": "Cl1 0.00 0.00 4.55; Si2 -0.95 0.07 2.70; Cl3 -2.63 1.19 3.14; Cl4 0.64 1.48 1.97; Si5 -0.41 -3.14 3.42; Cl6 -1.71 -3.37 5.04; Cl7 1.52 -3.04 4.16; Cl8 -0.49 -5.04 2.49; Si(s) -1.29 -0.89 0.32; Si(s) 0.05 1.83 -0.34; O(l) 0.84 -2.56 1.13; O(l) -4.69 0.64 1.08; O(l) -3.40 -5.78 2.26"}}, "notes": ["The clean face's top is no saddle.", "The top's structure and vibrations were found without spin. Its single point has spin, which lowers it by 0.02 eV in rev-vdW-DF2.", "The two faces' tops are bound in unlike ways, so their difference includes a change of path.", "In RPBE the reactant lies above the free molecule at this structure, so barriers and rates from that state mean little there."], "notes_on_the_results": {"doubts": ["Si2Cl6*, with the layer, moves an atom of the slab by about 0.89 Å, so it doesn't simply lie on the face as that was cut.", "The top, with the layer, moves an atom of the slab by about 1.22 Å, so it doesn't simply lie on the face as that was cut."]}, "run_times": ["a search for a fragment's layers with the learned potential PET-MAD (132 atoms): 4,384 s on 16 vCPUs (AMD EPYC).", "anneals by molecular dynamics, and relaxations with a learned potential, and not DFT (106 atoms): 77 s on one shared H100.", "relaxations with a learned potential, and not DFT (106 atoms): 1 s on one shared H100.", "rev-vdW-DF2 relaxation of a slab in our DFT code, 5 runs (106 atoms): 84 to 300 s each on 16 vCPUs (AMD EPYC).", "rev-vdW-DF2 single point on a slab in our DFT code, with a search for lower electronic states, 4 runs (106 to 114 atoms): 31 to 632 s each on 16 vCPUs (AMD EPYC).", "a search for a fragment's poses with the learned potential PET-MAD (98 atoms): 642 s on 16 vCPUs (AMD EPYC).", "a search for a step's saddles with the learned potential PET-MAD, 2 runs (98 to 114 atoms): 4,382 to 5,165 s each on 16 vCPUs (AMD EPYC, Intel Xeon).", "a search for a fragment's poses among spectators with the learned potential PET-MAD (114 atoms): 695 s on 16 vCPUs (Intel Xeon).", "rev-vdW-DF2 search for a saddle and its ends in our DFT code, with the learned potential PET-MAD choosing the steps (114 atoms): 4,111 s on 16 vCPUs (AMD EPYC).", "r²SCAN+rVV10 single point on a slab in our DFT code, with a search for lower electronic states (106 atoms): 245 s on 16 vCPUs (Intel Xeon).", "optB88-vdW single point on a slab in our DFT code, with a search for lower electronic states (106 atoms): 130 s on 16 vCPUs (Intel Xeon).", "RPBE single point on a slab in our DFT code, with a search for lower electronic states (106 atoms): 108 s on 16 vCPUs (Intel Xeon).", "rev-vdW-DF2 relaxation of a held top in our DFT code, with the learned potential PET-MAD choosing the steps (114 atoms): 97 s on 16 vCPUs (AMD EPYC).", "r²SCAN+rVV10 single point on a slab in our DFT code, with a search for lower electronic states (114 atoms): 219 s on 32 vCPUs (AMD EPYC).", "optB88-vdW single point on a slab in our DFT code, with a search for lower electronic states (114 atoms): 505 s on 32 vCPUs (Intel Xeon).", "RPBE single point on a slab in our DFT code, with a search for lower electronic states (114 atoms): 181 s on 32 vCPUs (AMD EPYC).", "rev-vdW-DF2 force constants of an adsorbate by finite differences in our DFT code, 2 runs (114 atoms): 636 to 821 s each on 16 vCPUs (Intel Xeon)."]}